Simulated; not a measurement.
{"formula": "FeP4", "space_group": "P2_1/c", "property": "spin–orbit splittings at the band edges", "method": {"name": "r²SCAN with spin–orbit coupling", "program": "dft", "known_error": "In our tests on 11 semiconductors with no atom heavier than tellurium, r²SCAN's split-off energies were typically 5% under the measured ones (in Carrier and Wei, arXiv:cond-mat/0403409), while its gaps are usually too narrow, and its spin splittings have had only one test against measurement (Sakano et al., arXiv:1205.3005)."}, "notes": ["The bands, and so the gap, were made self-consistent with spin–orbit coupling, with no atom moved.", "The crystal has an inversion, which with time reversal keeps every level twofold, so no band's spins are split.", "Coordinates of k are in the reciprocal axes of the conventional cell.", "The remaining notes are on the crystal's structure and ground state.", "A real form can lie above another if it is made at high pressure or temperature. DFT can also misrank two forms, as r²SCAN puts rutile above anatase, and hcp Co above bcc.", "r²SCAN puts the magnetic metals Cr, Fe and Co too low in energy beside many of their compounds, so one that has been made can seem unstable, most of all where that element is among its competing phases.", "The gap in r²SCAN is typically 20 to 30% too narrow, by our tests."], "caution": "The crystal's structure or ground state is in some doubt; see the notes after the results.", "values": {"r²SCAN_gap_without_the_coupling_eV": 1.23, "r²SCAN_gap_with_the_coupling_eV": 1.23, "valence_top_at": "near k = (0.19, 0, −0.39)", "conduction_bottom_at": "near k = (0.19, 0, −0.26)", "valence_spin_splitting_meV": 0, "valence_spin_splitting_coefficient_α_eV_Å": 0, "conduction_spin_splitting_meV": 0, "conduction_spin_splitting_coefficient_α_eV_Å": 0}, "measured": ["Measured: band gap 0.32 eV (monoclinic, 300 K, thermal gap, twice the resistivity activation energy, resistivity vs temperature)."], "structure": {"cell": {"a": 4.615, "b": 13.641, "c": 6.997, "beta": 101.57}, "sites": [["Fe", "2a", 0, 0, 0], ["Fe", "4e", 0.1426, 0.1695, 0.3812], ["P", "4e", 0.0725, 0.7249, 0.8644], ["P", "4e", 0.1961, 0.5535, 0.2506], ["P", "4e", 0.2636, 0.6129, 0.6953], ["P", "4e", 0.3455, 0.1072, 0.1465], ["P", "4e", 0.3686, 0.056, 0.5706], ["P", "4e", 0.4927, 0.2195, 0.9686]], "relaxed_in": "r²SCAN", "starting_structure": "a calculated one from the Materials Project"}, "ground_state": {"method": "r²SCAN", "program": "dft", "energy_above_hull_meV_per_atom": 6, "magnetic_order": "none"}, "notes_on_the_results": {"notes": ["Without the coupling, neither edge is a threefold level that lies clear of the other bands, so no split-off energy is given.", "The remaining notes are on the crystal's structure and ground state.", "The crystal lies 6 meV per atom above another structure of this formula, a measured one (COD 1539808) in space group C2/c."]}, "run_times": {"this_property": ["r²SCAN+SOC single point with band energies (30 atoms, 20 k-points, with a search for the band edges over many further k-points): 28 s on 16 vCPUs (AMD EPYC)."]}}